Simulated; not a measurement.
{"formula": "La4Mg", "space_group": "I4/mmm", "property": "Bader charges", "method": {"name": "r²SCAN, with Bader's analysis of the density", "program": "our DFT code", "known_error": "In our tests on over 100 crystals, our DFT code's and VASP's mean charges of an element differed by 0.01 e in the median, and by about 0.3 e at most, in perchlorates, where our DFT code's match a calculation with all the electrons."}, "notes": ["Sites are numbered by element in the order of the structure's list, and are given only where an element's atoms differ by 0.05 e or more.", "A Bader charge is not an oxidation state: in a salt it's usually smaller, and in an alloy it also counts how the atoms share the space.", "Our own script averages the atoms' charges, and gives any maximum of the density on a bond between two like atoms of a non-metal or metalloid to those atoms.", "Electrons between the atoms, as in an electride, count as an atom's unless the density has a maximum there.", "The remaining notes are on the crystal's structure and ground state.", "r²SCAN can give a metal moments that are too large, or that the real one lacks, and can choose the wrong order."], "structure": {"cell": {"a": 3.853, "c": 24.133}, "sites": [["La", "4e", 0, 0, 0.1958], ["La", "4e", 0, 0, 0.4117], ["Mg", "2a", 0, 0, 0]], "relaxed_in": "r²SCAN", "starting_structure": "a calculated one from the Materials Project"}, "values": {"mean_charges_e": {"La": 0.16, "Mg": -0.65}, "charges_of_unlike_sites_e": {"La1": 0.03, "La2": 0.29}, "mean_basin_volumes_Å3": {"La": 37.1, "Mg": 30.8}}, "ground_state": {"method": "r²SCAN", "program": "our DFT code", "energy_above_hull_meV_per_atom": 0, "magnetic_order": "ferromagnetic"}, "run_times": {"this_property": ["Our DFT code, r²SCAN single point with Bader charges, 2 runs (5 atoms, 648 k-points, spin-polarised): 75 to 82 s each on 4 vCPUs (AMD EPYC)."]}}